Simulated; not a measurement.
{"series": "Wet etching by HF, with 2 further water molecules: M(OH)₂(H₂O)–PH₂", "what_changes": "the element M", "about": "These values are gathered from the members' own records, and the series may have further members that aren't given here. A pair of members is compared in the methods that have both. The methods disagree on it if two put it in opposite orders, each by more than any stated margin, and it's otherwise too close to tell if one is within that margin. Signs are counted likewise. A percentage is null where the mean size is within the margin. Agreement between methods doesn't show that they're right.", "quantities": [{"quantity": "the free-energy barrier at 25 °C, in kJ/mol, as the largest rise from the separate reactants, their complex or an intermediate", "methods_and_checks": ["Each cluster is a free molecule, whose name gives the bond that breaks after a dash, or as atoms 1 and 2 of its SMILES, and one step's rate isn't a film's etch rate. The functionals' values are def2-TZVPD single points by PySCF 2.15.1, in SMD water unless another continuum is named, on B3LYP-D4's structures, which a learned potential proposed, and with B3LYP-D4's vibrations. Any CCSD(T) is Psi4 1.11's DLPNO, with MP2's correction to the basis limit and ωB97M-V's solvation. The separate reactants are the cluster alone, and the etchant with its waters, each at 1 mol/L but for water, which is pure. Every method's barrier is along the path whose top is the lowest found by ωB97M-V, though it may start from a minimum beside that path, and every method's highest free energy is on that same path, which needn't be the lowest by the other methods. These calculations missed their check against measurements. ωB97M-V's barriers are 13 kJ/mol (17%) off on average for molecules in water, and order 49 of 53 clearly different pairs rightly, but its differences are about as far off as the measured ones are large. Against films' etch rates it's 27 kJ/mol (30%) off for Si, Ge and their compounds, and 44 (54%) too low for metals' oxides. It orders only 24 of 35 clear pairs of films rightly, and wrongly makes nitride faster than silica in dilute HF, and Ge slower than Si in H₂O₂.", "A metal starts with at most four neighbours here, fewer than it has in many solids, and so may react far more easily than its film. Its levels include its uptake of water, which is taken to be fast, so they aren't like for like with a nonmetal's. It can take up only the case's own few waters, which it shares with any second metal, so it may still have too few."], "members": [{"member": "Ga(OH)₂(H₂O)–PH₂", "note": "Binding first.", "ωB97M-V": 70.4, "PBE0-D3(BJ)": 57.0, "r²SCAN-D4": 54.0, "LC-ωPBE-D3(BJ)": 53.9, "CCSD(T)": 71.9, "ωB97M-V in C-PCM": 67.9}, {"member": "In(OH)₂(H₂O)–PH₂", "note": "Binding first.", "ωB97M-V": 95.8, "r²SCAN-D4": 84.7, "LC-ωPBE-D3(BJ)": 80.0, "CCSD(T)": 99.1, "ωB97M-V in C-PCM": 98.2}]}, {"quantity": "the path's highest free energy above the separate reactants at 25 °C, in kJ/mol", "methods_and_checks": ["Each cluster is a free molecule, whose name gives the bond that breaks after a dash, or as atoms 1 and 2 of its SMILES, and one step's rate isn't a film's etch rate. The functionals' values are def2-TZVPD single points by PySCF 2.15.1, in SMD water unless another continuum is named, on B3LYP-D4's structures, which a learned potential proposed, and with B3LYP-D4's vibrations. Any CCSD(T) is Psi4 1.11's DLPNO, with MP2's correction to the basis limit and ωB97M-V's solvation. The separate reactants are the cluster alone, and the etchant with its waters, each at 1 mol/L but for water, which is pure. Every method's barrier is along the path whose top is the lowest found by ωB97M-V, though it may start from a minimum beside that path, and every method's highest free energy is on that same path, which needn't be the lowest by the other methods. These calculations missed their check against measurements. ωB97M-V's barriers are 13 kJ/mol (17%) off on average for molecules in water, and order 49 of 53 clearly different pairs rightly, but its differences are about as far off as the measured ones are large. Against films' etch rates it's 27 kJ/mol (30%) off for Si, Ge and their compounds, and 44 (54%) too low for metals' oxides. It orders only 24 of 35 clear pairs of films rightly, and wrongly makes nitride faster than silica in dilute HF, and Ge slower than Si in H₂O₂.", "A metal starts with at most four neighbours here, fewer than it has in many solids, and so may react far more easily than its film. Its levels include its uptake of water, which is taken to be fast, so they aren't like for like with a nonmetal's. It can take up only the case's own few waters, which it shares with any second metal, so it may still have too few."], "members": [{"member": "Ga(OH)₂(H₂O)–PH₂", "ωB97M-V": 45.5, "PBE0-D3(BJ)": 27.7, "r²SCAN-D4": 20.0, "LC-ωPBE-D3(BJ)": 32.9, "CCSD(T)": 53.2, "ωB97M-V in C-PCM": 36.6}, {"member": "In(OH)₂(H₂O)–PH₂", "ωB97M-V": 64.8, "r²SCAN-D4": 45.4, "LC-ωPBE-D3(BJ)": 51.5, "CCSD(T)": 74.1, "ωB97M-V in C-PCM": 60.4}]}, {"quantity": "the free energy of the whole reaction with the neutral reagent, between separate molecules with no explicit water at 25 °C, in kJ/mol", "methods_and_checks": ["Each cluster is a free molecule, whose name gives the bond that breaks after a dash, or as atoms 1 and 2 of its SMILES, and one step's rate isn't a film's etch rate. The functionals' values are def2-TZVPD single points by PySCF 2.15.1, in SMD water unless another continuum is named, on B3LYP-D4's structures, which a learned potential proposed, and with B3LYP-D4's vibrations. Any CCSD(T) is Psi4 1.11's DLPNO, with MP2's correction to the basis limit and ωB97M-V's solvation. The separate reactants are the cluster alone, and the etchant with its waters, each at 1 mol/L but for water, which is pure.", "Against eight measured equilibria, ωB97M-V's net reactions are 28 kJ/mol (109%) too favourable for the four in which HF replaces a borate's OH, and 6 (47%) off on average for the rest.", "Against the NBS tables (Wagman et al., J. Phys. Chem. Ref. Data 11, Suppl. 2, 1982), ωB97M-V in SMD hydrates a lone HF 14 kJ/mol (43%) too weakly, and a water 4 kJ/mol (16%) too strongly, which by itself makes the side with HF too high."], "members": [{"member": "Ga(OH)₂(H₂O)–PH₂", "ωB97M-V": -60.4, "PBE0-D3(BJ)": -49.2, "r²SCAN-D4": -60.1, "LC-ωPBE-D3(BJ)": -59.2, "CCSD(T)": -55.8, "ωB97M-V in C-PCM": -59.9}, {"member": "In(OH)₂(H₂O)–PH₂", "ωB97M-V": -19.4, "PBE0-D3(BJ)": -7.4, "r²SCAN-D4": -18.3, "LC-ωPBE-D3(BJ)": -23.5, "CCSD(T)": -17.1, "ωB97M-V in C-PCM": -15.3}], "agreement": {"margin": 4.0, "all methods": {"on_each_member's_sign": {"agree": 2, "disagree": 0}, "on_each_pair's_order": {"agree": 1, "disagree": 0}}, "PBE0-D3(BJ) against ωB97M-V": {"on_each_member's_sign": {"agree": 2, "disagree": 0}, "on_each_pair's_order": {"agree": 1, "disagree": 0}, "mean_difference": 11.6, "mean_absolute_difference_as_percent_of_the_mean_size": 29.1, "mean_absolute_difference_in_changes_between_members_as_percent_of_their_mean_size": 2.0}, "r²SCAN-D4 against ωB97M-V": {"on_each_member's_sign": {"agree": 2, "disagree": 0}, "on_each_pair's_order": {"agree": 1, "disagree": 0}, "mean_difference": 0.7, "mean_absolute_difference_as_percent_of_the_mean_size": 1.8, "mean_absolute_difference_in_changes_between_members_as_percent_of_their_mean_size": 2.0}, "LC-ωPBE-D3(BJ) against ωB97M-V": {"on_each_member's_sign": {"agree": 2, "disagree": 0}, "on_each_pair's_order": {"agree": 1, "disagree": 0}, "mean_difference": -1.45, "mean_absolute_difference_as_percent_of_the_mean_size": 6.6, "mean_absolute_difference_in_changes_between_members_as_percent_of_their_mean_size": 12.9}, "CCSD(T) against ωB97M-V": {"on_each_member's_sign": {"agree": 2, "disagree": 0}, "on_each_pair's_order": {"agree": 1, "disagree": 0}, "mean_difference": 3.45, "mean_absolute_difference_as_percent_of_the_mean_size": 8.6, "mean_absolute_difference_in_changes_between_members_as_percent_of_their_mean_size": 5.6}, "ωB97M-V in C-PCM against ωB97M-V": {"on_each_member's_sign": {"agree": 2, "disagree": 0}, "on_each_pair's_order": {"agree": 1, "disagree": 0}, "mean_difference": 2.3, "mean_absolute_difference_as_percent_of_the_mean_size": 5.8, "mean_absolute_difference_in_changes_between_members_as_percent_of_their_mean_size": 8.8}}}]}